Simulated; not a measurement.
{"formula": "Pd4PtAu5", "space_group": "P-1", "property": "relaxed structure and formation energy", "method": {"name": "r²SCAN", "program": "our DFT code", "known_error": "On alloys and other crystals with few anions or none in our tests, it missed measured formation enthalpies by 0.05 eV per atom and volumes by 1.5% on average. Its competing phases and elements may have used any of our builds. Put on one zero, their energies agreed within 0.13 meV per atom in nine of ten, but about one magnetic run in fifty ended in another state."}, "notes": ["A learned potential took the relaxation's first steps, and DFT finished it. No distortion of lower symmetry was looked for, except any that an order of spins or orbitals brings, so the crystal may be unstable against one.", "The values with spin–orbit coupling rest on a further run, with no atom moved. All the others leave it out. In our tests on six compounds, our DFT code and VASP differed by 0.01 eV per atom on average in the coupling's effect on the formation energy.", "The hull is built from a list of measured and predicted phases of these elements, in the same method. Most of those were relaxed by a learned potential and then loosely by DFT, which in a few left the potential's cell as it was.", "In our tests the cohesive energies of 22 transition metals missed by 0.4 eV per atom on average, and a compound carries its elements' errors in proportion.", "The states at the Fermi level are averaged over about 0.1 eV.", "A label such as Pd1 counts that element's sites, in the structure's order.", "The formation energy is relative to fcc Pd (ferromagnetic in r²SCAN, unlike the real metal; the moments lower that metal by about 10 meV per Pd atom), fcc Pt and fcc Au.", "Our list of phases has no other structure of this formula, so none was compared."], "structure": {"cell": {"a": 4.913, "b": 5.68, "c": 6.352, "alpha": 77.11, "beta": 75.05, "gamma": 73.37}, "sites": [["Pd", "2i", 0.201, 0.298, 0.5996], ["Pd", "2i", 0.4028, 0.0981, 0.197], ["Pt", "1a", 0, 0, 0], ["Au", "1c", 0, 0.5, 0], ["Au", "2i", 0.2004, 0.8034, 0.6026], ["Au", "2i", 0.3933, 0.6039, 0.2036]], "relaxed_in": "r²SCAN", "before_relaxation": {"source": "a calculated one from the Alexandria database", "space_group": "P-1", "cell": {"a": 4.963, "b": 5.783, "c": 6.371, "alpha": 76.95, "beta": 75.22, "gamma": 73.05}, "sites": [["Pd", "2i", 0.2003, 0.2972, 0.5999], ["Pd", "2i", 0.4033, 0.0972, 0.1969], ["Pt", "1a", 0, 0, 0], ["Au", "1c", 0, 0.5, 0], ["Au", "2i", 0.2004, 0.8032, 0.6029], ["Au", "2i", 0.3936, 0.6037, 0.2034]]}}, "values": {"formation_energy_eV_per_atom": -0.068, "energy_above_hull_meV_per_atom": 30, "cohesive_energy_eV_per_atom": 3.99, "band_gap_eV": 0.0, "states_at_fermi_level_per_eV_per_atom": 0.61, "unenhanced_sommerfeld_coefficient_mJ_per_K2_per_mol_of_atoms": 1.43, "density_g_per_cm3": 16.46, "volume_Å3_per_atom": 16.2, "magnetic_order": "none", "formation_energy_with_spin_orbit_eV_per_atom": -0.079, "band_gap_with_spin_orbit_eV": 0.0, "states_at_fermi_level_with_spin_orbit_per_eV_per_atom": 0.64, "dimensions_of_bonding": 3, "is_polar": false, "nearest_neighbours_Å": {"Pd–Pd": 2.8, "Pd–Au": 2.81, "Pt–Au": 2.82, "Au–Au": 2.83}, "neighbours": {"Pd1": "8 Au at 2.81 to 2.87 Å, 3 Pd (1 at 2.83 and 2 at 2.86 Å) and 1 Pt at 2.84 Å [cuboctahedron]", "Pd2": "3 Pd (1 at 2.80, 1 at 2.83 and 1 at 2.86 Å), 7 Au at 2.81 to 2.87 Å and 2 Pt at 2.82 and 2.83 Å [cuboctahedron]", "Pt": "6 Au (4 at 2.82 and 2 at 2.84 Å) and 6 Pd (2 at 2.82, 2 at 2.83 and 2 at 2.84 Å) [cuboctahedron]", "Au1": "6 Au (4 at 2.84 and 2 at 2.87 Å), 2 Pt at 2.84 Å and 4 Pd at 2.85 Å [cuboctahedron]", "Au2": "7 Pd at 2.81 to 2.87 Å, 1 Pt at 2.82 Å and 4 Au (1 at 2.83, 2 at 2.84 and 1 at 2.86 Å) [cuboctahedron]", "Au3": "6 Pd at 2.81 to 2.87 Å, 1 Pt at 2.82 Å and 5 Au at 2.83 to 2.91 Å [cuboctahedron]"}, "lowest_mixture_of_other_formulas": [{"formula": "PdAu", "space_group": "I4_1/amd", "share_of_atoms": 0.533, "formation_energy_eV_per_atom": -0.111, "structure_is_from": "our own calculations"}, {"formula": "Pd4Au7", "space_group": "P-1", "share_of_atoms": 0.367, "formation_energy_eV_per_atom": -0.107, "structure_is_by_analogy": true}, {"formula": "Pt", "share_of_atoms": 0.1}], "energy_above_that_mixture_meV_per_atom": 30}, "notes_on_the_results": {"notes": ["No lower state came from starting with parallel or opposed spins."]}, "run_times": {"relaxation_and_ground_state": ["The learned potential PET-MAD, first guess at the structure, which DFT may not use (10 atoms): 17 s on 4 vCPUs (AMD EPYC).", "Our DFT code, r²SCAN single point (10 atoms, 60 k-points, spin-polarised): 34 s on 4 vCPUs (Intel Xeon).", "Our DFT code, r²SCAN single point, 12 runs: from 7 s (10 atoms, 210 k-points, light settings) to 47 s (10 atoms, 560 k-points) on 16 vCPUs, summing to 3.9 min.", "Our DFT code, r²SCAN relaxation, 2 runs (10 atoms): 13 s (240 k-points, 5 steps) and 22 s (560 k-points, 4 steps) on 16 vCPUs (AMD EPYC).", "Our DFT code, r²SCAN single point with band energies (10 atoms, 288 k-points, bands at 742 k-points): 21 s on 16 vCPUs (AMD EPYC).", "Our DFT code, r²SCAN single point with density of states (10 atoms, 120 k-points, 960-point k-mesh for the density of states): 11 s on 16 vCPUs (AMD EPYC).", "Our DFT code, r²SCAN+SOC single point with density of states (10 atoms, 120 k-points, 960-point k-mesh for the density of states): 69 s on 16 vCPUs (AMD EPYC).", "Together these used 1.7 vCPU-hours."]}}